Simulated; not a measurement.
{"formula": "Ag4HgGe2S7", "space_group": "Cc", "property": "core-level shift in X-ray photoemission", "of": {"line": "Ge 3d", "reference": "germanium, in space group 227"}, "method": {"name": "r²SCAN without spin–orbit coupling, with a core electron taken out of one atom in a supercell of 84 atoms, and the valence electrons relaxed (ΔSCF). Our own script subtracts the reference crystal's result", "program": "VASP 6.6.1, with our DFT code and pydefect 0.10.1 for a charged supercell's images", "known_error": "In our tests on 31 lines of mostly covalent crystals with a gap and no oxygen or halogen, it missed the measured shifts by 0.3 eV on average, usually too high, and by about 0.9 in diamond, AlN and ZnS, while in ionic oxides most shifts were about 1 eV too high."}, "notes": ["The hole leaves the supercell charged. The screening part includes a correction of +0.23 eV for its periodic images, with the electrons' permittivity of 6.9 to 7.7 that our DFT code gives in r²SCAN.", "Counted from the valence band's top, as the known error's measurements of such crystals are too, a shift tells as much of that top as of the atom's charge. Counted from the Fermi level, as most spectra are, the line would lie higher by up to that top's real distance from the conduction band. The top is r²SCAN's, whose error differs between kinds of state, so a small shift between two crystals with unlike tops may be the functional's.", "The reference is counted from its valence band's top, so the shift is higher than it would be from its Fermi level, by up to its gap. The reference's hole is corrected for its periodic images, and that is subtracted with it.", "The sites of Ge are numbered as the structure lists them, and a value without a site is the mean over its atoms.", "A positive shift is a higher binding energy than the reference's. The initial-state part is from the level's depth in the ground state, and the screening part is positive where the hole is screened less well than in the reference. Satellites, vibrations and surfaces are left out.", "The level's depth is from the crystal's own cell, and the screening part from two runs of the supercell with the same settings, with the hole and without. There the hole's atom is a species of its own, and the others may have softer PAW files.", "The reference was calculated at its measured structure.", "The remaining notes are on the crystal's structure and ground state.", "r²SCAN puts Cu's and Ag's filled d levels too high, so such a compound's gap is typically 0.6 to 1.1 eV too narrow, and can close."], "structure": {"cell": {"a": 17.621, "b": 6.818, "c": 10.585, "beta": 92.79}, "sites": [["Ag", "4a", 0, 0.1067, 0], ["Ag", "4a", 0.0644, 0.2815, 0.3645], ["Ag", "4a", 0.2144, 0.3136, 0.0716], ["Ag", "4a", 0.2775, 0.1711, 0.4555], ["Hg", "4a", 0.4293, 0.1648, 0.186], ["Ge", "4a", 0.1385, 0.179, 0.7119], ["Ge", "4a", 0.3487, 0.3291, 0.7844], ["S", "4a", 0.0495, 0.3299, 0.8215], ["S", "4a", 0.1074, 0.1254, 0.1683], ["S", "4a", 0.1638, 0.3384, 0.5404], ["S", "4a", 0.2439, 0.1703, 0.8556], ["S", "4a", 0.3147, 0.3594, 0.2522], ["S", "4a", 0.3902, 0.1855, 0.6122], ["S", "4a", 0.4342, 0.2882, 0.9418]], "relaxed_in": "r²SCAN", "starting_structure": "a calculated one from the Materials Project"}, "values": {"binding_energy_from_the_valence_band_top_eV": 30.05, "binding_energy_shift_eV": 0.69, "initial_state_part_eV": 0.45, "screening_part_eV": 0.24, "binding_energy_from_the_valence_band_top_by_site_eV": {"Ge1": 29.95, "Ge2": 30.14}, "binding_energy_shift_by_site_eV": {"Ge1": 0.59, "Ge2": 0.79}, "initial_state_part_by_site_eV": {"Ge1": 0.34, "Ge2": 0.55}, "screening_part_by_site_eV": {"Ge1": 0.25, "Ge2": 0.24}, "counted_from": "the valence band's top", "reference_counted_from": "the valence band's top"}, "ground_state": {"method": "r²SCAN", "program": "our DFT code", "energy_above_hull_meV_per_atom": 3, "magnetic_order": "none"}, "run_times": {"this_property": ["Our DFT code, r²SCAN DFPT permittivity and Born charges with their ground state (28 atoms, 60 k-points, further k-points of its own for the field's response): 5.5 min on 16 vCPUs (AMD EPYC).", "pydefect, image-charge correction, 2 runs: 2 to 3 s each on 4 vCPUs (AMD EPYC).", "Our DFT code, r²SCAN DFPT permittivity and Born charges with their ground state (2 atoms, 9×9×9 k-mesh, further k-points of its own for the field's response): 6 s on 4 vCPUs (AMD EPYC).", "Its runs, timed or not, include those on its reference."]}}